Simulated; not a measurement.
{"formula": "SrPd5", "space_group": "P6/mmm", "property": "electric field gradients and quadrupole couplings", "method": {"name": "r²SCAN", "program": "dft", "known_error": "In our tests on 74 crystals, 83 quadrupole couplings of various elements lay typically 10% from the measured ones, and within 25% four times in five, though small ones can be far off."}, "notes": ["The gradients are for atoms at rest. Vzz is the tensor's principal value of largest size. A coupling is the size of eQVzz/h, for the isotope's tabulated quadrupole moment Q (Stone, IAEA, INDC(NDS)-0833, 2021). A site's number counts its element's sites in the structure's order."], "caution": "Some of these results are doubtful; see the notes after them.", "values": {"sites": {"Sr": {"Vzz_1e21_V_per_m2": 5.07, "asymmetry": 0.0, "Vzz_axis": "along c", "isotope": "87Sr", "quadrupole_coupling_size_MHz": 37.4, "highest_NQR_line_MHz": 6.24}, "Pd1": {"Vzz_1e21_V_per_m2": null}, "Pd2": {"Vzz_1e21_V_per_m2": null}}}, "structure": {"cell": {"a": 5.413, "c": 4.388}, "sites": [["Sr", "1a", 0, 0, 0], ["Pd", "2c", "1/3", "2/3", 0], ["Pd", "3g", 0.5, 0, 0.5]], "relaxed_in": "r²SCAN", "starting_structure": "a measured one from the Crystallography Open Database"}, "ground_state": {"method": "r²SCAN", "program": "dft", "energy_above_hull_meV_per_atom": 0, "magnetic_order": "none"}, "notes_on_the_results": {"notes": ["In 10²¹ V/m², Vzz comes out as −1.41 (asymmetry 0.00) at Pd1 and −1.27 (asymmetry 0.77) at Pd2. That isn't given as a value, since it's what is left of large parts that cancel, on which our codes have disagreed."]}, "run_times": {"this_property": ["r²SCAN single point with electric field gradients, 2 runs (6 atoms): 21 s (2,160 k-points) and 35 s (4,275 k-points) on 4 vCPUs (Intel Xeon)."]}}